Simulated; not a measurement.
{"formula": "K6CuF12", "space_group": "R-3", "property": "effective masses", "method": {"name": "r²SCAN without spin–orbit coupling or phonons, as the bare bands' conductivity masses, averaged over each edge's carriers at 300 K", "program": "The DFT code and BoltzTraP2 26.3.1"}, "notes": ["A carrier's mass is the harmonic mean over directions.", "The distance to the next band is the least at one k-point, among the states within 0.1 eV of the edge.", "A density-of-states mass is that of one band with both spins which would hold as many carriers.", "The moments are held in their order, which a real crystal may have lost at 300 K. Another order, even of nearly the same energy, can halve or double a heavy mass.", "Values are capped at 50 mₑ. A heavier mass is only rough, and the interpolation's noise can make it far too light.", "Coordinates of k are in the reciprocal axes of the conventional cell.", "The remaining notes are on the crystal's structure and ground state.", "r²SCAN can choose the wrong magnetic order, or give one to a crystal that really has none."], "caution": "Some of these results are doubtful; see the notes after them.", "structure": {"cell": {"a": 10.778, "c": 10.213}, "sites": [["K", "18f", 0.0574, 0.486, 0.3292], ["Cu", "3a", 0, 0, 0], ["F", "18f", 0.0328, 0.1606, 0.8959], ["F", "18f", 0.0668, 0.4938, 0.0618]], "relaxed_in": "r²SCAN", "starting_structure": "a calculated one from the Alexandria database"}, "values": {"electron_mass_mₑ": 9.9, "electron_masses_by_direction_mₑ": {"in the ab plane": 12, "along c": 7.8}, "electron_density_of_states_mass_mₑ": 4.8, "effective_density_of_conduction_states_at_300_K_per_cm3": 2.6e+20, "conduction_bottom_at": "zone-boundary point k = (0, 1, 0.5)", "distance_to_the_next_conduction_band_of_its_spin_eV": 0.05, "distance_to_the_conduction_bottom_of_the_other_spin_eV": "over 5", "hole_mass_mₑ": "over 50", "hole_masses_by_direction_mₑ": {"in the ab plane": "over 50", "along c": "over 50"}, "hole_density_of_states_mass_mₑ": 21, "effective_density_of_valence_states_at_300_K_per_cm3": 2.5e+21, "valence_top_at": "zone-boundary point k = (0.5, 0.5, 0)", "distance_to_the_next_valence_band_of_its_spin_eV": 0.0, "distance_to_the_valence_top_of_the_other_spin_eV": 0.55}, "ground_state": {"method": "r²SCAN", "program": "dft", "energy_above_hull_meV_per_atom": 47, "magnetic_order": "ferromagnetic"}, "notes_on_the_results": {"notes": ["Electrons, whose edge lies at the zone-boundary point k = (0, 1, 0.5): 11.5 mₑ in the ab plane and 7.81 along c, with a harmonic mean of 9.91. Their density-of-states mass, that of one band with both spins which would hold as many carriers as all their valleys do, is 4.80 mₑ. At the edge's own wavevector, the next band of its spin lies 0.25 eV higher. Among the states within 0.1 eV of the edge, that vertical distance falls to about 0.05 eV. The other spin's edge lies about 5.65 eV higher.", "Holes, whose edge lies at the zone-boundary point k = (0.5, 0.5, 0): 77 mₑ in the ab plane and 130 along c, with a harmonic mean of 89. Their density-of-states mass, that of one band with both spins which would hold as many carriers as all their valleys do, is 21.4 mₑ. At the edge's own wavevector, the next band of its spin lies 0.04 eV lower. Among the states within 0.1 eV of the edge, that vertical distance falls to zero. The other spin's edge lies about 0.55 eV lower.", "The gap of these bands, 0.83 eV, is well under HSE06's, 3.02, but HSE06 can overstate the gaps of such compounds, so either may be the nearer.", "The remaining notes are on the crystal's structure and ground state.", "Without a U, the gap in r²SCAN of a compound with moments on an open d shell can be several times too narrow."], "on_the_method": {"known_error": "We have no test on magnets or on bands as narrow as its electrons' and holes', whose masses depend strongly on the functional, and whose real carriers often hop as small polarons."}}, "run_times": {"this_property": ["r²SCAN single point with band energies, 4 runs (19 atoms, 128 k-points, spin-polarised): from 16 s (bands at 109 k-points) to 80 s (bands at 320 k-points) on 16 vCPUs, summing to 2.8 min.", "BoltzTraP2, band interpolation and Boltzmann transport (19 atoms, 5 bands, 109 irreducible k-points): 3 s on 4 vCPUs (Intel Xeon).", "Together these used 45 vCPU-minutes."]}}